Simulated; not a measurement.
{"formula": "Li5BiSi2O8", "space_group": "C2", "property": "relaxed structure and formation energy", "method": {"name": "r²SCAN", "program": "dft", "known_error": "On oxides and halides in our tests, it missed measured formation enthalpies by 0.07 eV per atom and volumes by 1% on average. Its competing phases and elements may have used any of our builds. Put on one zero, their energies agreed within 0.13 meV per atom in nine of ten, but about one magnetic run in fifty ended in another state."}, "notes": ["A learned potential took the relaxation's first steps, and DFT finished it. No distortion of lower symmetry was looked for, except any that an order of spins or orbitals brings, so the crystal may be unstable against one.", "The values with spin–orbit coupling rest on a further run, with no atom moved. All the others leave it out. In our tests on four compounds of Pb, formation energies lay 0.12 eV per atom below measured enthalpies on average without the coupling, and 0.03 below with it.", "The hull is built from a list of measured and predicted phases of these elements, in the same method. Most of those were relaxed by a learned potential and then loosely by DFT, which in a few left the potential's cell as it was.", "Without spin–orbit coupling, which lowers free atoms of Tl, Pb, Bi and Po, the cohesive energy is too high.", "A label such as Li1 counts that element's sites, in the structure's order.", "Our list of phases has no other structure of this formula, so none was compared.", "The relaxed crystal is itself among the listed phases, one from the Materials Project.", "With spin–orbit coupling a gap in r²SCAN is usually too narrow, so it needn't be nearer the real one than the gap without."], "values": {"formation_energy_eV_per_atom": -2.378, "energy_above_hull_meV_per_atom": 79, "cohesive_energy_eV_per_atom": 5.02, "band_gap_eV": 3.14, "gap_is_direct": false, "least_direct_gap_eV": 3.32, "density_g_per_cm3": 3.88, "volume_Å3_per_atom": 11.43, "magnetic_order": "none", "formation_energy_with_spin_orbit_eV_per_atom": -2.349, "band_gap_with_spin_orbit_eV": 2.54, "least_direct_gap_with_spin_orbit_eV": 2.78, "dimensions_of_bonding": 3, "is_polar": true, "nearest_neighbours_Å": {"Si–O": 1.61, "Li–O": 1.88, "Bi–O": 2.19}, "neighbours": {"Li1": "4 O (2 at 1.90 and 2 at 1.92 Å) [LiO₄ tetrahedron, angles 95 to 119°]", "Li2": "4 O (2 at 1.98 and 2 at 2.04 Å) [LiO₄ tetrahedron, angles 90 to 118°]", "Li3": "4 O (2 at 1.88 and 2 at 2.21 Å, the nearest two 123° apart) [LiO₄ tetrahedron, uneven bonds, angles 96 to 123°]", "Li4": "4 O at 1.95 to 2.16 Å [LiO₄, with angles of 79 to 128°]", "Bi": "4 O (2 at 2.19 and 2 at 2.27 Å) [BiO₄ tetrahedron, angles 93 to 114°]", "Si": "4 O (2 at 1.61, 1 at 1.66 and 1 at 1.68 Å) [SiO₄ tetrahedron, angles 104 to 115°]", "O1": "1 Si at 1.66 Å, 2 Li at 1.90 and 2.02 Å and 1 Bi at 2.19 Å", "O2 and O3": "1 Si at 1.61 Å and 3 Li at 1.88 to 2.04 Å", "O4": "1 Si at 1.68 Å, 2 Li at 2.16 and 2.21 Å and 1 Bi at 2.27 Å"}, "shortest_distances_of_other_pairs_Å": {"Li–Si": 2.56, "Li–Li": 2.71, "Li–Bi": 3.05, "Bi–Si": 3.22, "Si–Si": 3.89}, "lowest_mixture_of_other_formulas": [{"formula": "Li2SiO3", "space_group": "Cmc2_1", "share_of_atoms": 0.5, "formation_energy_eV_per_atom": -2.734, "structure_is_from": "the Materials Project"}, {"formula": "Li4SiO4", "space_group": "P-1", "share_of_atoms": 0.328, "formation_energy_eV_per_atom": -2.551, "structure_is_from": "the Materials Project"}, {"formula": "Bi12SiO20", "space_group": "I23", "share_of_atoms": 0.172, "formation_energy_eV_per_atom": -1.469, "structure_is_from": "the Materials Project"}], "energy_above_that_mixture_meV_per_atom": 79}, "structure": {"cell": {"a": 7.402, "b": 7.753, "c": 6.378, "beta": 91.45}, "sites": [["Li", "2a", 0, 0, 0], ["Li", "2a", 0, 0.3498, 0], ["Li", "2b", 0, 0.3857, 0.5], ["Li", "4c", 0.1763, 0.6648, 0.7823], ["Bi", "2b", 0, 0.9929, 0.5], ["Si", "4c", 0.1698, 0.6666, 0.2378], ["O", "4c", 0.0313, 0.8349, 0.2179], ["O", "4c", 0.0368, 0.5019, 0.2463], ["O", "4c", 0.1893, 0.1639, 0.9503], ["O", "4c", 0.2215, 0.1955, 0.5296]], "relaxed_in": "r²SCAN", "before_relaxation": {"source": "a calculated one from the Materials Project", "space_group": "C2", "cell": {"a": 7.503, "b": 7.862, "c": 6.472, "beta": 90.94}, "sites": [["Li", "2a", 0, 0, 0], ["Li", "2a", 0, 0.3506, 0], ["Li", "2b", 0, 0.3851, 0.5], ["Li", "4c", 0.1744, 0.6665, 0.7797], ["Bi", "2b", 0, 0.9924, 0.5], ["Si", "4c", 0.1711, 0.6664, 0.2351], ["O", "4c", 0.0323, 0.8345, 0.2184], ["O", "4c", 0.0381, 0.503, 0.2465], ["O", "4c", 0.1911, 0.1652, 0.9565], ["O", "4c", 0.2176, 0.1953, 0.5356]]}}, "notes_on_the_results": {"notes": ["Through its 4 O, each Li shares edges with 0 to 1 Li, 0 to 1 Bi and 0 to 1 Si, and corners with 4 to 6 Li (Li–O–Li 101 to 112°), 0 to 2 Bi and 2 to 4 Si. Through its 4 O, Bi shares an edge with 1 Li, and corners with 6 Li and 4 Si. Through its 4 O, Si shares an edge with 1 Li, and corners with 8 Li and 2 Bi.", "The formation energy is relative to bcc Li, rhombohedral Bi, diamond Si and O₂ molecules.", "No moments survive from a start with parallel spins.", "The band gap is indirect, from a point near k = (0, 0.43, 0.5) to the zone-boundary point k = (0, 1, 0.5). The least direct gap lies at the zone-boundary point k = (0, 1, 0.5). Here k is in the reciprocal axes of the conventional cell.", "Without spin–orbit coupling, a wide gap in r²SCAN of an oxide of Bi is typically within about 10% of the measured edge of absorption."]}, "run_times": {"relaxation_and_ground_state": ["The learned potential PET-MAD, first guess at the structure, which DFT may not use (16 atoms): 12 s on 4 vCPUs (AMD EPYC).", "r²SCAN single point, 3 runs (16 atoms): from 9 s (32 k-points) to 27 s (54 k-points, spin-polarised) on 4 vCPUs (Intel Xeon), summing to 55 s.", "r²SCAN relaxation (16 atoms, 54 k-points, 6 steps): 17 s on 16 vCPUs (Intel Xeon).", "r²SCAN single point with band energies (16 atoms, 54 k-points, bands at 91 k-points): 14 s on 16 vCPUs (Intel Xeon).", "r²SCAN single point with band energies, 2 runs (16 atoms, 54 k-points): 17 s (bands at 19 k-points) and 17 s (bands at 15 k-points) on 4 vCPUs (Intel Xeon).", "r²SCAN+SOC single point with band energies, 2 runs (16 atoms, 32 k-points): 11 s (bands at 10 k-points) and 12 s (with a search for the band edges over many further k-points) on 16 vCPUs (Intel Xeon).", "Together these used 21 vCPU-minutes."]}}